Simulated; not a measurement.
{"property": "adsorption energy", "adsorbate": "SiH3(NMe2)", "adsorbate_name": "(dimethylamino)silane", "adsorbate_formula": "C2H9NSi", "surface": "bare anatase TiO₂(101)", "series": ["Adsorption of the dimethylaminosilanes on bare anatase TiO₂(101), changing the number of amino groups", "Adsorption of the monoaminosilanes on bare anatase TiO₂(101), changing the amino group", "Adsorption of SiH3(NMe2) on bare oxides, changing the oxide", "Adsorption of SiH3(NMe2) on bare TiO₂ and SrTiO₃, changing the form and face"], "definition": "The energy of the slab with one adsorbate, less those of the relaxed clean slab and the free adsorbate, so that a negative one means binding. It has no zero-point, thermal or spin–orbit term.", "method": "Plane-wave PAW DFT, with a dipole correction and Gaussian smearing of 0.01 eV, extrapolated to none. r²SCAN+rVV10 relaxed the slabs at a cutoff of 570 eV with the Γ point. rev-vdW-DF2, RPBE-D3, HSE06-D3 and ωB97M-V are self-consistent single points on those structures, at 510 eV (570 for ωB97M-V). D3 is the dftd3 library's, with zero damping for RPBE and Becke–Johnson damping for HSE06. The free adsorbate is in a box, at Γ, relaxed from a conformer that the learned potential OrbMol chose. The DFT code's cutoffs are the middle of a smooth edge, and its single points have its search for lower electronic states. The slab's runs have no spin, and that with the adsorbate was tested for a magnetic state.", "slab": "The slab was cut from the bulk crystal, with 4 corrugated layers, of which the lowest is held. Its back is bare and relaxed. Its cell has 96 O and 48 Ti, and one adsorbate on one side, which is 0.86 per nm².", "search": "The learned potential PET-MAD with D3 and another learned potential proposed poses from 240 starts and 48 further moves. DFT took a few steps in 10 trials, and went on to relax 4. The search was for the whole molecule, and didn't look for its reactions, whose products may lie much lower. Starts were put in contact, so a barrier may lie between the gas and a structure here.", "known_errors": "Against 25 measured energies of small molecules on bare MgO, TiO₂ and ZnO, r²SCAN+rVV10 passed our check. It missed them by 0.12 eV on average (20% of their mean), always binding too strongly, and changes between like cases by 0.08 eV (23%). The other methods' errors in the energies were 9% in rev-vdW-DF2, 17% in RPBE-D3, 24% in HSE06-D3 and 19% in ωB97M-V. None of those adsorbates had Si, so this case counts as unchecked. In 76 adsorptions of molecules on silicon and, less often, its oxide and nitride, mostly weak ones, the mean differences from our values corrected to CCSD(T) were 8% (0.05 eV) for r²SCAN+rVV10, 10% for rev-vdW-DF2, 12% for ωB97M-V, 15% for RPBE-D3 and 17% for HSE06-D3. In 70 random cases, two searches that were at least as thorough as this one differed by over 0.05 eV in five (by up to 1.2 eV, or about 50%), and in a sixth only one of them found a minimum with the molecule whole. So a lower structure is missed in a few per cent or more. In 25 cases, 1.3 to 2 times the area moved the energy by 0.02 eV on average (1%), and 0.19 at most. In 27 cases on nine crystalline faces, a slab half as thick again moved it by 0.01 eV on average (1%) and 0.08 at most, but on rutile TiO₂(110) the thickness moved it by up to 0.3 eV (12%).", "adsorption_energy_eV": {"r²SCAN+rVV10": -1.17, "rev-vdW-DF2": -1.0, "RPBE-D3": -1.06, "HSE06-D3": -1.26, "ωB97M-V": -1.23}, "agreement": "The 5 functionals agree on the sign. They span 0.26 eV, or 22% of r²SCAN+rVV10's value.", "log10_of_the_desorption_rate_per_s": {"about": "Only an estimate, which takes the binding energy for the barrier. Its prefactor of 1e16 per second is assumed, and could be off by two or three powers of ten. Each 0.1 eV of error in the energy is about another, and r²SCAN+rVV10 mostly binds too strongly, so the true rate is probably higher, and may lie outside the range. A reaction may come first.", "150 °C": {"r²SCAN+rVV10": 2, "range_over_the_functionals": [1, 4]}, "300 °C": {"r²SCAN+rVV10": 6, "range_over_the_functionals": [5, 7]}}, "in_r²SCAN+rVV10": {"geometry": {"about": "A bond here is a distance within 0.4 Å of the sum of two covalent radii, or 0.3 Å with H.", "binding": "Its N is bonded to 1 Ti of the surface.", "bonds_to_the_surface": {"adsorbate N (which had bonds to 2 C and 1 Si) to surface Ti (which had bonds to 5 O)": {"ang": [2.36], "bond_index_ICOBI": [0.3]}}, "height_of_its_lowest_N_over_the_outermost_O_ang": 1.64, "its_most_changed_bonds_free_and_adsorbed_ang": {"Si–N": [[1.717, 1.788]], "C–N": [[1.45, 1.485], [1.45, 1.485]], "Si–H": [[1.483, 1.471], [1.496, 1.488], [1.483, 1.481]]}, "angles_free_and_adsorbed_deg": {"at its bonded N": [[112.9, 120.3, 120.3], [108.0, 108.2, 108.7]]}, "largest_move_in_the_slab_but_for_H_ang": {"Ti": 0.2}, "shortest_distance_to_its_periodic_images_ang": 6.4}, "parts_of_the_energy_eV": {"straining_the_slab": 0.27, "straining_the_adsorbate": 0.2, "between_its_periodic_images_without_the_slab": 0.0, "joining_the_two_in_those_shapes": -1.64}, "rVV10's_term_within_the_whole_eV": -0.4, "bader_charges_e": {"net_on_the_adsorbate's_atoms": 0.12, "at_its_closest_bonds_before_and_after": {"adsorbate N (which had bonds to 2 C and 1 Si)": [-1.54, -1.48], "surface Ti (which had bonds to 5 O)": [2.29, 2.32]}}, "dipole_of_the_free_adsorbate_debye": 1.03, "shift_of_the_vacuum_level_on_adsorption_eV": -0.69, "other_relaxed_structures": [{"binding": "Its N is bonded to 1 Ti of the surface; 1 of its H is bonded to 1 Ti of the surface; its Si is bonded to 1 O of the surface.", "closest_bonds": ["adsorbate N (which had bonds to 2 C and 1 Si) to surface Ti (which had bonds to 5 O), 2.20 Å", "adsorbate H (which had bonds to 1 Si) to surface Ti (which had bonds to 5 O), 1.88 Å"], "energy_from_the_same_zero_eV": -0.89}, {"binding": "It is split into C2H8NSi (bonded to the surface's O) and H (bonded to the surface's Ti). Within the adsorbate 1 Si–H bond opened.", "energy_from_the_same_zero_eV": -0.91}], "structure": {"about": "In Å, from the slab's nearest atom, with z along the outward normal.", "cell_ang": [[11.325, 0.0, 0.0], [0.0, 10.247, 0.0], [0.0, 0.0, 34.0]], "adsorbate": ["Si 0.31 3.55 2.36", "H -0.78 2.65 1.89", "H 0.06 4.96 2.02", "H 0.44 3.39 3.83", "C 2.95 3.79 2.32", "N 1.87 3.02 1.67", "C 2.07 1.58 1.99", "H 3.91 3.50 1.89", "H 2.98 3.58 3.40", "H 2.81 4.85 2.16", "H 3.05 1.27 1.66", "H 2.00 1.42 3.07", "H 1.32 0.97 1.48"], "nearest_atoms_of_the_slab": ["O 0.00 0.00 0.00", "O 3.84 -0.01 0.00", "O 1.91 5.20 0.06", "Ti 1.92 3.50 -0.65", "O 3.83 3.00 -0.59", "O 0.01 3.02 -0.64", "O -1.87 5.11 0.03", "O 1.92 1.57 -1.35", "O 5.68 5.11 0.03", "Ti -1.88 3.51 -0.85", "Ti 3.80 1.17 -1.42", "Ti 0.03 1.18 -1.42", "Ti 5.70 3.51 -0.85", "O -1.86 1.56 -1.41", "Ti 0.03 -1.61 -0.87", "O 1.91 -2.09 -0.63", "O 0.02 6.68 -1.39", "O -3.75 2.99 -0.60"]}}, "orbital_levels_from_the_vacuum_eV": {"about": "A thin slab's edges differ from a thick crystal's, and may be those of either face. An empty level within 1.2 eV of the vacuum is left out.", "r²SCAN+rVV10": {"clean_slab_over_the_whole_zone": {"highest_filled": -7.73, "lowest_empty": -4.96}, "free_adsorbate": {"highest_filled": -5.36}, "clean_slab_on_the_mesh": {"highest_filled": -7.85, "lowest_empty": -4.96}, "with_the_adsorbate_on_the_mesh": {"highest_filled": -6.97, "lowest_empty": -4.27, "shares_of_those_on_the_adsorbate": [0.74, 0.0]}}, "HSE06": {"clean_slab_over_the_whole_zone": {"highest_filled": -8.46, "lowest_empty": -4.55}, "free_adsorbate": {"highest_filled": -6.06}, "clean_slab_on_the_mesh": {"highest_filled": -8.58, "lowest_empty": -4.55}, "with_the_adsorbate_on_the_mesh": {"highest_filled": -7.65, "lowest_empty": -3.86, "shares_of_those_on_the_adsorbate": [0.75, 0.0]}}}, "runs_below": "They are those on the slab with its adsorbate, and any that ran out of memory. The references' had like inputs, and are left out with their warnings. The first steps were stopped after six on purpose, which the DFT code can call a failure.", "run_times": ["relaxations with a learned potential, and not DFT (157 atoms): 35 s on one shared H100.", "search for poses with the learned potential PET-MAD-S 1.6.0 and D3 (157 atoms): 2,329 s on 16 vCPUs (AMD EPYC).", "r²SCAN+rVV10 first steps from several poses in the DFT code, 3 runs (157 atoms): 343 to 574 s each on 8 vCPUs (AMD EPYC).", "r²SCAN+rVV10 relaxation, 3 runs (157 atoms): 78 to 331 s each on 8 vCPUs (AMD EPYC).", "run in the DFT code that needed more memory, 4 runs: 291 to 338 s each on 8 vCPUs (AMD EPYC).", "r²SCAN+rVV10 single point, 4 runs (157 atoms): 180 to 218 s each on 16 vCPUs (AMD EPYC, Intel Xeon).", "rev-vdW-DF2 and RPBE single points (157 atoms): 79 s on 8 vCPUs (AMD EPYC).", "HSE06 single point (157 atoms): 22 s on one H200.", "ωB97M-V single point (157 atoms): 32 s on one H100."]}